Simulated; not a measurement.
{"formula": "GeSe", "space_group": "Pnma", "property": "point defect", "of": {"defect": "Cr on Ge's site"}, "method": {"name": "r²SCAN+rVV10 supercell at one k-point, searched from several starting structures in PBEsol, corrected for its size, and set against HSE06's band edges", "program": "VASP 6.6.1, with our DFT code for the band edges and the permittivity, and pydefect 0.10.1 for the correction", "known_error": "Twenty-nine levels of Ti to Cu, nearly all in tetrahedral semiconductors, were 0.2 eV from measured ones on average, but both in gaps of over 3.5 eV were 0.8 too high; formation energies were 0.5 eV off for Schottky and Frenkel pairs, nearly all in halides, and a like calculation of neutral oxygen vacancies was 0.8 eV off."}, "notes": ["Charges from +4 to −4 were calculated, in a supercell of 48 atoms whose images lie 9.9 Å apart. There, at one mean-value k-point, away from Γ, VASP relaxed 54 defect structures with PBEsol, and then, with r²SCAN+rVV10, the best at each charge that the defect held. A relaxation stops, often at its first step in the second functional, once it is predicted to gain under 4 meV more in the first or 8 meV in the second, and that gain is counted. One that runs out of steps may have up to 50 meV left. The size correction (after Kumagai and Oba) uses a static permittivity of 17 to 22 by axis.", "Only the nearest neighbours are listed, so longer bonds may be left out.", "The remaining notes are on the crystal's structure and ground state.", "A real form can lie above another if it is made at high pressure or temperature. DFT can also misrank two forms, as r²SCAN puts rutile above anatase, and hcp Co above bcc."], "caution": "Some of these results are doubtful; see the notes after them.", "structure": {"cell": {"a": 10.957, "b": 3.798, "c": 4.547}, "sites": [["Ge", "4c", 0.1242, 0.25, 0.1164], ["Se", "4c", 0.3518, 0.25, 0.9896]], "relaxed_in": "r²SCAN+rVV10", "starting_structure": "a measured one from the Crystallography Open Database"}, "values": {"stable_charges": null, "transition_levels": null, "formation_energy_with_fermi_level_at_valence_band_top_eV": null, "formation_energy_with_fermi_level_in_mid_gap_eV": null}, "ground_state": {"method": "r²SCAN+rVV10", "program": "our DFT code", "energy_above_hull_meV_per_atom": 29, "magnetic_order": "none"}, "notes_on_the_results": {"notes": ["The band edges are HSE06's, by our DFT code, 1.4 eV apart. Aligned by the mean electrostatic potential, HSE06's valence-band top lies 0.13 eV below r²SCAN+rVV10's, and its conduction-band bottom 0.20 eV above r²SCAN+rVV10's, whose gap is 1.02 eV with the supercell's settings. Unless it is said below, a deep level stays put while those edges move, so its depth changes by that edge's shift.", "The defect's levels aren't settled, since at a charge of +4 and −4 the whole cell rearranged. Started from the same rearrangement, the perfect supercell gains nothing that matters in PBEsol, so the rearrangement is the defect's own, and reaches too far for this cell.", "The study goes on without counting those runs of the defect, so none of the numbers below is settled. That leaves no calculated state at a charge of +4, though one there may be stable. It may lie far lower, so any formation energy below may be far too high, and any charge beyond those that were calculated is a guess. As the Fermi level rises through the gap, the defect's charge goes from +1 to 0, then −1, then −2. (+1/0) lies 0.16 eV above the valence-band top and 1.20 eV below the conduction-band bottom. (0/−1) lies 1.06 eV above the valence-band top and 0.29 eV below the conduction-band bottom. (−1/−2) lies 1.15 eV above the valence-band top and 0.21 eV below the conduction-band bottom.", "At a charge of +1, with three unpaired electrons and 86% of the atoms' spin on one Cr, it has 5 Se at 2.43 to 2.80 Å, where Ge had 3 Se at 2.56 Å, and lies 0.6 Å off the site. At a charge of 0, with four unpaired electrons and 92% of the atoms' spin on one Cr, it has 4 Se at 2.55 to 2.66 Å and 1 Ge at 3.11 Å, where Ge had 3 Se at 2.56 Å, and lies 0.8 Å off the site. At a charge of −1, with five unpaired electrons and 87% of the atoms' spin on one Cr, it has 4 Se at 2.63 to 2.68 Å and 2 Ge at 2.88 to 2.91 Å, where Ge had 3 Se at 2.56 Å, and lies 0.9 Å off the site, and one Se atom has moved 0.7 Å towards the defect's site. At a charge of −2, with four unpaired electrons and 91% of the atoms' spin on one Cr, it has 4 Se at 2.57 to 2.65 Å and 2 Ge at 2.63 to 2.66 Å, where Ge had 3 Se at 2.56 Å, and lies 0.9 Å off the site, and one Se atom has moved 0.8 Å towards the defect's site.", "Formation energy, not settled: 1.32 eV with the Fermi level in mid-gap (1.16 eV at the valence-band top and 0.81 eV at the conduction-band bottom), under the conditions of growth that favour the defect most, with chemical potentials, counted from the elements at 0 K, of −1.53 eV for Cr and 0.00 eV for Ge, in equilibrium with elemental Ge and solid CrGeSe₃ (structure by analogy). These energies put the crystal 13 meV per atom above its competing phases of other formulas, which is within the functional's error, so it is taken as level with them, which narrows the chemical potentials' range or fixes them.", "At a charge of −1 the defect can capture a hole from the valence-band top, which frees 1.06 eV. Its luminescence isn't settled, since its levels aren't, so these numbers are only for information. The atoms then move, by 4.2 amu^½ Å in mass-weighted distance, and give 0.28 eV to phonons, so the emission peaks at 0.78 eV. Of that relaxation, 0.04 eV is the correction for the cell's size, mostly for the ions' polarisation beyond it. The motion and its forces are only those within the cell. By the forces that set off that motion, the phonons' mean energy is 17 meV, and so the Huang–Rhys factor is 16. That makes the band 0.16 eV wide at half its height in the cold, and 0.29 eV at 300 K. The two states' parabolas cross 0.55 eV up, which is the classical barrier to capture without light. Any error in HSE06's gap passes into these energies.", "At a charge of +4, −2, −3 and −4 at least one starting structure didn't settle, or rearranged the whole cell, and is left out. Where Cr has a partly filled d or f shell, its levels are less sure, since r²SCAN misplaces such a shell. That near the conduction-band bottom, and at so high a charge, (−1/−2) may not lie in the gap at all, given the error of the correction for the cell's size.", "These further numbers aren't settled. States at a charge of +4 and −4 aren't counted, since the whole cell rearranged. If they are counted, then by r²SCAN+rVV10's own states, at +4, +2, +1, 0, −1, −2, −3 and −4, the uncounted state at a charge of +4 misses being stable by 2.90 eV, and the uncounted state at a charge of −4 misses being stable by 1.51 eV.", "The remaining notes are on the crystal's structure and ground state.", "The crystal lies 29 meV per atom above another structure of this formula, one from Alexandria in space group R-3m.", "At its size, the gap in r²SCAN+rVV10 is typically 20 to 40% too narrow, by our tests, and can be under half the real one."]}, "run_times": {"this_property": ["Our DFT code, r²SCAN single point, 2 runs (8 atoms): 8 s (60 k-points) and 13 s (210 k-points) on 4 vCPUs (AMD EPYC).", "Our DFT code, r²SCAN single point with band energies, 3 runs (8 atoms): from 5 s (120 k-points, bands at 4 k-points) to 14 s (60 k-points, bands at 84 k-points) on 4 vCPUs (AMD EPYC), summing to 28 s.", "Our DFT code, HSE06 single point with band energies (8 atoms, 108 k-points, bands at 6 k-points): 1.9 min on 16 vCPUs (AMD EPYC).", "Our DFT code, r²SCAN DFPT Γ-point phonons, permittivity and Born charges with their ground state (8 atoms, 120 k-points, 576-point k-mesh for the density and further k-points of its own for the field's response): 93 s on 16 vCPUs (AMD EPYC).", "pydefect, finite-size charge corrections, 58 runs: 1 to 5 s each on 4 vCPUs (AMD EPYC), summing to 2.5 min.", "Its runs, timed or not, include those on the perfect crystal, and any on an element, but not those behind its hull of competing phases."]}}